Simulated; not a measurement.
{"material": "amorphous Si₅₆Ge₂₃Na₂₁ oxide", "family": "silicate glasses and oxynitrides", "design": {"base": "Si", "second": "Ge", "second_percent": 23, "third": "Na", "third_percent": 21, "fourth": null, "fourth_percent": 0, "nitrogen": 0}, "nominal_atomic_percent": {"Ge": 8.57, "Na": 7.82, "O": 62.76, "Si": 20.86}, "method": "One cell of this glass, which learned potentials quenched from the melt and DFT then relaxed. One cell's values scatter about the glass's. Springs kept the hot anions from pairing. So fast a quench leaves more disorder than a real glass has, and the composition may really crystallise or unmix. VASP then calculated the cells in r²SCAN+rVV10 at one k-point, without spin. A learned potential proposes how the ions follow a strain or a field, and directions in which it slides are pinned. That can leave one cell's modulus a fifth too high. The moduli are Voigt's averages, an upper bound. Neighbours are counted within 1.32 times the cation's usual distance to its three nearest anions, and their means are over the cations. The mean bond length averages each kind of bond's median. The formation energy is from the elements' crystals and molecules, with no correction. The electrons' responses are plain r²SCAN's. The spectrum is of independent electrons on a finer mesh, with the empty bands raised by HSE06's shift. Tauc's line is fitted where α is 30,000 to 200,000 per cm, and no gap is given where it ends well below the cells' lowest transitions. The index is at 633 nm, from ε∞ in a finite field, with that spectrum's dispersion.", "check_against_measurements": {"summary": "Against measurements on dense films and bulk glasses of oxides and oxynitrides, this method's mean error, and its root-mean-square error in a change, were: density 1% low and 5% (45 cases); Young's modulus 18% low and 21% (29 cases); index 1% high and 3% (34 cases); dielectric constant κ 3% low and 37% (76 cases); Tauc gap 13% low and 23% (31 cases, and 1 with no value). Over amorphous materials of all sorts, they were 1% high and 2% for 50 bond lengths, and 1% high and 13% for 53 coordination numbers. No formation energy or thermal conductivity was compared.", "properties": {"density": {"bar": "met", "least_change_taken_as_resolved": "12%"}, "Young's modulus": {"bar": "missed, with an error in a change of 21% (23% among films), against a bar of 11% and 64% for predicting no change", "least_change_taken_as_resolved": "26%"}, "refractive index": {"bar": "missed, with an error in a change of 4.1% among films, against a bar of 3.5% and 19% for predicting no change", "least_change_taken_as_resolved": "7%"}, "dielectric constant κ": {"bar": "missed, with an error in a change of 37% (45% among films), against a bar of 15% and 90% for predicting no change", "least_change_taken_as_resolved": "45%"}, "Tauc gap": {"bar": "missed, with an error in a change of 23%, against a bar of 9% and 39% for predicting no change", "least_change_taken_as_resolved": "26%"}, "mean bond length": {"bar": "missed, with an error in a change of 2.7% among films, against a bar of 2% and 22% for predicting no change", "least_change_taken_as_resolved": "4%"}, "mean coordination number": {"bar": "missed, with an error in a change of 13% (15% among films), against a bar of 10% and 69% for predicting no change", "least_change_taken_as_resolved": "17%"}}}, "atoms_in_the_cell": {"Ge": 9, "Na": 8, "O": 64, "Si": 21}, "density_g_per_cm3": 2.748, "youngs_modulus_gpa": 54.444, "mean_coordination": 4.263, "mean_bond_length_angstrom": 1.842, "formation_energy_ev_per_atom": -2.566, "static_dielectric_constant": 5.468, "refractive_index": 1.523, "tauc_gap_ev": 5.73, "bulk_modulus_gpa": 29.652, "shear_modulus_gpa": 22.799, "electronic_dielectric_constant": 2.288, "hse06_gap_between_levels_at_gamma_ev": 4.773, "failures": [], "structure_from_the_learned_potential": {"cubic_cell_side_angstrom": 11.42, "positions_angstrom": {"Ge": [[9.669, 2.626, 5.749], [10.601, 1.433, 8.341], [0.545, 0.98, 11.183], [1.914, 7.03, 6.596], [6.951, 7.114, 3.007], [2.413, 1.375, 1.708], [4.156, 6.996, 10.064], [9.679, 5.838, 2.422], [2.437, 6.59, 1.262]], "Na": [[4.648, 3.967, 11.282], [0.599, 3.713, 2.782], [9.015, 8.548, 4.779], [4.929, 5.754, 6.287], [0.11, 4.048, 10.877], [11.241, 9.916, 2.001], [2.347, 9.661, 11.352], [5.499, 10.362, 3.666]], "O": [[7.072, 10.827, 6.535], [4.89, 9.863, 7.59], [7.364, 6.92, 1.298], [1.846, 1.064, 7.576], [7.66, 7.111, 9.934], [0.665, 7.459, 7.743], [4.79, 2.129, 4.278], [3.291, 7.62, 0.187], [11.168, 11.202, 8.132], [7.523, 5.97, 7.501], [2.324, 2.324, 3.247], [8.747, 4.031, 6.234], [8.921, 1.057, 5.678], [8.864, 1.374, 8.551], [3.64, 4.483, 4.157], [9.094, 1.527, 1.962], [6.725, 2.04, 6.628], [6.126, 1.305, 1.898], [1.237, 6.674, 5.091], [1.564, 11.398, 10.046], [2.626, 3.282, 8.512], [6.478, 2.383, 9.209], [3.525, 5.244, 1.66], [9.483, 4.139, 1.941], [8.457, 2.262, 10.977], [10.082, 5.775, 7.703], [5.48, 6.182, 3.374], [3.78, 1.946, 0.611], [5.215, 4.067, 7.536], [3.79, 0.088, 2.194], [6.798, 10.612, 9.252], [1.124, 2.413, 0.741], [8.462, 6.314, 3.583], [6.445, 8.95, 11.306], [6.723, 0.771, 4.263], [7.871, 11.171, 0.222], [7.576, 3.004, 3.547], [5.266, 11.243, 11.322], [0.429, 8.577, 0.386], [5.327, 6.976, 8.584], [1.347, 0.04, 1.2], [2.178, 10.004, 7.839], [2.724, 5.585, 7.175], [10.165, 2.872, 4.07], [11.038, 8.426, 3.743], [3.32, 5.444, 9.826], [5.47, 6.426, 11.126], [3.379, 8.409, 9.307], [8.614, 3.968, 8.938], [5.472, 3.65, 2.428], [10.93, 2.482, 6.952], [10.346, 0.301, 0.069], [2.761, 2.711, 5.863], [1.937, 7.387, 2.728], [3.278, 8.115, 6.55], [9.925, 6.75, 0.975], [11.248, 5.799, 3.219], [4.419, 1.546, 7.706], [0.971, 5.949, 0.485], [11.35, 2.088, 9.785], [7.232, 8.536, 7.697], [0.87, 5.1, 8.948], [6.915, 8.639, 3.717], [10.763, 6.882, 10.006]], "Si": [[11.284, 6.337, 8.605], [3.504, 9.093, 7.848], [7.304, 0.825, 5.761], [6.784, 7.357, 11.294], [6.925, 7.126, 8.467], [8.921, 0.969, 0.439], [5.687, 2.607, 7.745], [0.603, 7.205, 3.686], [8.73, 4.898, 7.601], [2.449, 4.856, 8.596], [9.019, 2.869, 2.87], [6.496, 9.985, 7.782], [2.968, 2.177, 7.382], [1.357, 11.228, 8.44], [6.628, 10.495, 10.858], [4.589, 4.908, 2.875], [6.136, 2.193, 3.303], [3.382, 2.877, 4.394], [8.071, 2.5, 9.418], [4.814, 0.777, 1.129], [11.26, 7.167, 0.12]]}}, "structure_relaxed_by_dft": {"cubic_cell_side_angstrom": 11.4, "positions_angstrom": {"Ge": [[9.664, 2.625, 5.723], [10.585, 1.426, 8.315], [0.545, 0.971, 11.158], [1.92, 7.006, 6.595], [6.933, 7.117, 3.017], [2.41, 1.385, 1.704], [4.152, 6.985, 10.064], [9.657, 5.842, 2.425], [2.429, 6.581, 1.269]], "Na": [[4.666, 3.979, 11.26], [0.595, 3.71, 2.73], [8.99, 8.586, 4.772], [4.93, 5.766, 6.27], [0.106, 4.04, 10.854], [11.22, 9.911, 1.996], [2.359, 9.649, 11.338], [5.43, 10.358, 3.65]], "O": [[7.069, 10.807, 6.521], [4.888, 9.851, 7.587], [7.36, 6.911, 1.31], [1.833, 1.054, 7.563], [7.658, 7.064, 9.923], [0.695, 7.45, 7.764], [4.782, 2.131, 4.273], [3.31, 7.614, 0.209], [11.136, 11.165, 8.096], [7.498, 5.951, 7.481], [2.315, 2.326, 3.248], [8.742, 4.034, 6.207], [8.912, 1.054, 5.649], [8.844, 1.371, 8.518], [3.636, 4.483, 4.167], [9.079, 1.522, 1.96], [6.721, 2.041, 6.61], [6.126, 1.319, 1.879], [1.208, 6.667, 5.102], [1.555, 11.358, 10.018], [2.625, 3.256, 8.523], [6.462, 2.39, 9.188], [3.51, 5.223, 1.661], [9.454, 4.144, 1.921], [8.432, 2.245, 10.956], [10.064, 5.786, 7.679], [5.458, 6.186, 3.374], [3.775, 1.954, 0.594], [5.179, 4.052, 7.507], [3.792, 0.105, 2.197], [6.797, 10.605, 9.236], [1.116, 2.417, 0.739], [8.444, 6.313, 3.599], [6.411, 8.912, 11.259], [6.705, 0.766, 4.245], [7.854, 11.128, 0.238], [7.568, 3.004, 3.553], [5.251, 11.218, 11.297], [0.457, 8.565, 0.389], [5.317, 6.969, 8.586], [1.351, 0.039, 1.198], [2.175, 9.977, 7.797], [2.725, 5.553, 7.16], [10.165, 2.875, 4.044], [11.003, 8.413, 3.719], [3.305, 5.439, 9.817], [5.47, 6.379, 11.119], [3.367, 8.397, 9.296], [8.61, 3.963, 8.916], [5.466, 3.651, 2.429], [10.925, 2.482, 6.929], [10.325, 0.287, 0.065], [2.75, 2.703, 5.864], [1.949, 7.368, 2.749], [3.3, 8.079, 6.542], [9.903, 6.764, 0.982], [11.231, 5.785, 3.215], [4.415, 1.525, 7.689], [0.964, 5.937, 0.487], [11.321, 2.083, 9.768], [7.222, 8.517, 7.693], [0.86, 5.077, 8.928], [6.884, 8.65, 3.718], [10.734, 6.867, 9.996]], "Si": [[11.264, 6.327, 8.596], [3.505, 9.074, 7.833], [7.295, 0.822, 5.741], [6.778, 7.322, 11.278], [6.917, 7.106, 8.459], [8.901, 0.952, 0.441], [5.673, 2.597, 7.725], [0.597, 7.193, 3.686], [8.72, 4.895, 7.578], [2.445, 4.831, 8.587], [9.005, 2.871, 2.855], [6.495, 9.972, 7.772], [2.962, 2.162, 7.378], [1.343, 11.188, 8.412], [6.613, 10.465, 10.839], [4.575, 4.906, 2.876], [6.128, 2.193, 3.297], [3.37, 2.877, 4.396], [8.058, 2.497, 9.395], [4.81, 0.787, 1.117], [11.24, 7.162, 0.124]]}}, "run_times": ["melt and quench on the learned potential PET-MAD-S 1.6, 5 runs (99 to 102 atoms): 4,266 to 4,835 s each on 4 vCPUs (Intel Xeon).", "r²SCAN+rVV10 relaxation in VASP, 6 runs (99 to 102 atoms): 678 to 1,622 s each on 16 vCPUs (AMD EPYC, Intel Xeon).", "r²SCAN response to a field in VASP, 4 runs (99 to 102 atoms): 1,003 to 2,376 s each on 16 vCPUs (AMD EPYC, Intel Xeon).", "r²SCAN response to a field in VASP (again, by damped steps, as the Born charges had missed their sum rule), 2 runs (102 atoms): 2,449 to 3,097 s each on 16 vCPUs (AMD EPYC, Intel Xeon).", "r²SCAN+rVV10 force constants in VASP, 4 runs (99 to 102 atoms): 706 to 1,229 s each on 16 vCPUs (AMD EPYC).", "r²SCAN+rVV10 elastic constants in VASP, 6 runs (99 to 102 atoms): 1,488 to 2,322 s each on 16 vCPUs (AMD EPYC, Intel Xeon).", "HSE06 levels in VASP, 4 runs (99 to 102 atoms): 138 to 280 s each on 16 vCPUs (AMD EPYC, Intel Xeon).", "r²SCAN optical spectrum in VASP, 4 runs (99 to 102 atoms): 463 to 884 s each on 16 vCPUs (AMD EPYC, Intel Xeon).", "melt and quench on the learned potential PET-MAD-S 1.6 (with VASP's single points, to correct its pressure) (102 atoms): 7,940 s on 4 vCPUs (AMD EPYC)."]}